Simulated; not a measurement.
{"formula": "NbVO4", "space_group": "Cmm2", "property": "magnetic ground state among collinear orders", "method": {"name": "r²SCAN+U (U = 1 eV on V)", "program": "dft", "known_error": "On oxides and halides with a U in our tests, it told rightly whether a magnet has a net moment or is an antiferromagnet in 158 of 184, missed measured ordered moments by 0.3 μB on average, and gave an order to 10 of 11 that really have none. Its competing phases and elements may have used one too. Put on one zero, their energies agreed within 0.13 meV per atom in nine of ten, but about one magnetic run in fifty ended in another state."}, "notes": ["The moments are spins alone, and a site's is that within a sphere whose radius is about 0.4 of its atom's shortest bond.", "In our tests on oxides, the gap in r²SCAN with a U missed measured ones by 0.5 eV on average, and was about as often too wide as too narrow."], "caution": "Some of these results are doubtful; see the notes after them.", "values": {"magnetic_order": "antiferromagnetic", "kind_of_order_is_decided_in_this_method": true, "net_moment_μB_per_formula_unit": 0.0, "site_moments_μB": {"V": [1.51, -1.51]}, "list_of_orders": [{"order": "the ground state's order (spins opposed in none of the V–V pairs at 3.08 Å and half at 4.66 Å)", "energy_meV_per_magnetic_atom": -4.8}, {"order": "parallel spins", "energy_meV_per_magnetic_atom": 0}, {"order": "spins opposed in all of the V–V pairs at 3.08 Å and all at 4.66 Å", "energy_meV_per_magnetic_atom": 2.7}, {"order": "spins opposed in none of the V–V pairs at 3.08 Å and all at 4.66 Å", "energy_meV_per_magnetic_atom": 2.7}]}, "structure": {"cell": {"a": 6.504, "b": 6.677, "c": 3.077}, "sites": [["Nb", "2a", 0, 0, 0], ["V", "2b", 0, 0.5, 0.4561], ["O", "4d", 0.3003, 0, 0.9463], ["O", "4e", 0, 0.1953, 0.4558]], "relaxed_in": "r²SCAN+U (U = 1 eV on V)", "starting_structure": "a calculated one from the Materials Project"}, "ground_state": {"method": "r²SCAN+U", "program": "dft", "energy_above_hull_meV_per_atom": 34}, "notes_on_the_results": {"notes": ["By their coarse meshes of k-points, the list's energies can be several meV off.", "The crystal lies 34 meV per atom above another structure of this formula, one from OQMD in space group C2/m.", "Spins are parallel out to 3.08 Å, and opposed in half of the V–V pairs at 4.66 Å and in half at 5.58 Å. The spins form alternating (1 −1 0) layers, 4.7 Å apart.", "This is the lowest state found from nine collinear starts. The list's distances and energies, per V, are from rougher runs with fewer k-points, on the structure relaxed from parallel spins. With the two compared states relaxed and with the full k-points, this state lies 5.2 meV per V below parallel spins. The list leaves out further states, from +3.2 up.", "The electrons with a U may settle in several states, and this is the lowest that a search found in this cell. The orbitals with a U have less symmetry than the starting structure, and the atoms were free to follow."]}}